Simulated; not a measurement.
{"formula": "Ca2SiO4", "space_group": "C2", "property": "effective masses", "method": {"name": "r²SCAN without spin–orbit coupling or phonons, as the bare bands' conductivity masses, averaged over each edge's carriers at 300 K", "program": "The DFT code and BoltzTraP2 26.3.1", "known_error": "We have no test on bands as narrow as its holes', whose masses depend strongly on the functional, and whose real carriers often hop as small polarons, while in our tests the electrons' masses of 12 semiconductors were 8% off HSE06's."}, "notes": ["A carrier's mass is the harmonic mean over directions.", "The distance to the next band is the least at one k-point, among the states within 0.1 eV of the edge.", "Coordinates of k are in the reciprocal axes of the conventional cell.", "The remaining notes are on the crystal's structure and ground state.", "The gap in r²SCAN is typically 20 to 30% too narrow, by our tests."], "values": {"electron_mass_mₑ": 0.5, "electron_masses_by_direction_mₑ": {"along b": 0.48, "at 4° from [10−1]": 0.49, "at 16° from [101]": 0.53}, "electron_density_of_states_mass_mₑ": 0.49, "effective_density_of_conduction_states_at_300_K_per_cm3": 8.7e+18, "conduction_bottom_at": "Γ", "distance_to_the_next_conduction_band_eV": 0.87, "hole_mass_mₑ": 8.1, "hole_masses_by_direction_mₑ": {"at 16° from the normal to the bc plane": 3.7, "at 16° from c": 20, "along b": 21}, "hole_density_of_states_mass_mₑ": 14, "effective_density_of_valence_states_at_300_K_per_cm3": 1.3e+21, "valence_top_at": "near k = (0.35, 0, −0.5)", "distance_to_the_next_valence_band_eV": 0.23}, "structure": {"cell": {"a": 10.011, "b": 5.219, "c": 6.976, "beta": 93.97}, "sites": [["Ca", "2a", 0, 0, 0], ["Ca", "2b", 0, 0.0497, 0.5], ["Ca", "4c", 0.161, 0.4916, 0.1952], ["Si", "4c", 0.1695, 0.5142, 0.712], ["O", "4c", 0.0841, 0.3521, 0.8623], ["O", "4c", 0.1279, 0.8147, 0.7477], ["O", "4c", 0.1389, 0.409, 0.4973], ["O", "4c", 0.17, 0.971, 0.2242]], "relaxed_in": "r²SCAN", "starting_structure": "a calculated one from the Alexandria database"}, "ground_state": {"method": "r²SCAN", "program": "dft", "energy_above_hull_meV_per_atom": 83, "magnetic_order": "none"}, "notes_on_the_results": {"notes": ["The valence band comes within 0.02 eV of its top at Γ too.", "The remaining notes are on the crystal's structure and ground state.", "The crystal lies 83 meV per atom above another structure of this formula, a measured one (COD 9014595) in space group Pnma."]}, "run_times": {"this_property": ["r²SCAN single point with band energies, 5 runs (14 atoms, 60 k-points): from 11 s (bands at 141 k-points) to 24 s (bands at 320 k-points) on 16 vCPUs (AMD EPYC), summing to 76 s.", "r²SCAN single point with band energies, 2 runs (14 atoms, 60 k-points): 12 s (bands at 5 k-points) and 14 s (bands at 1 k-point) on 4 vCPUs (Intel Xeon).", "BoltzTraP2, band interpolation and Boltzmann transport (14 atoms, 3 bands, 484 irreducible k-points): 31 s on 4 vCPUs (Intel Xeon).", "Together these used 24 vCPU-minutes."]}}